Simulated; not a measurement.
{"film": "amorphous In–Zn oxide (In:Zn = 1:1)", "defect": "one added H", "method": "Plane-wave PAW DFT in VASP 6.6.1, with the potentials In_d, Ga_d_GW, Zn, O and H, at 450 eV, in a periodic amorphous cell of about 72 metal atoms, made self-consistent at the one k-point (¼, ¼, ¼). Each run begins with a rough one in PBEsol, which in a charged cell gives a BRMIX warning, as it starts from neutral atoms. Every run is a single point at a structure that r²SCAN relaxed in our DFT code, in a cell that a learned potential had quenched. A defect's structure is a minimum from a search about one site. It needn't be the lowest there, nor its charge the stable one. The cell has one defect for about 100 O, and a uniform background cancels any charge. Its O are matched to the perfect film's by the least movement, which also names any vacant site, and a distance from the defect is from the nearest of that site and its H. r²SCAN and LAK are meta-GGAs, and HSE06 is a screened hybrid. A shift is a core electron's binding energy, as XPS sees it, less its element's mean in the perfect cell. An initial-state shift has no hole, and is that of the depth of r²SCAN's 1s level, for the metals too. A shift with the hole comes from the cost in total energy of taking an electron from one atom's O 1s, In 3d, Ga 2p or Zn 2p shell and out of the cell, while the valence electrons relax, without spin, and the atoms and the other core electrons are held. That cost less the 1s level's depth is set against its mean over eight O, or two atoms of that metal, drawn at random from the perfect cell, and the difference is added to the initial-state shift. A defect's cell is aligned with the perfect one on the levels of the half of the atoms that lie furthest from the defect. The atoms described are any hydroxyl's O, the nearest metal to any H on metal and, where electrons are trapped, the nearby metal or pair of metals whose spheres gain most s electrons in r²SCAN. Beside an H, those must also match the metals that hold the electrons in our DFT code. If that leaves no O or no metal, the most changed one is added, which is that within 4 Å whose 1s level the defect moves most, up or down. In, Ga and Zn count as bonded to O within 2.65, 2.35 and 2.5 Å, and to H within 2.45, 2.2 and 2.25, and H to O within 1.3.", "film's_making": "The film is modelled by 7 cubic, periodic and stoichiometric cells of 162 atoms, with no surface and no hydrogen of their own. A learned potential cooled each from a melt, at 10 K/ps from 1,900 to 700 K, at no pressure. 5 more of this film's cells were dropped for beginning to crystallise. r²SCAN relaxed the cells to zero pressure, though a cube keeps a shear stress of about 1 GPa, and aged them: it put a vacancy (neutral, and +2) or a proton at each O, or a hydride beside each metal atom, relaxed, undid that and relaxed again, and kept any form that was over 0.04 eV lower with no O–O or metal–metal bond. A wider search can still find lower ones. A sputtered or ALD film isn't made so, and its structure may differ.", "known_errors": "An initial-state shift can have the wrong sign beside a defect: in our first 450 or so defects, r²SCAN's hole added 0.4 to 1.0 eV at a hydroxyl, and took 0.3 to 1.0 eV from a metal with trapped electrons, 0.2 ± 0.1 from a hydride's metal and 0.1 ± 0.2 from an O beside a vacancy. Beside a charged defect that was alone, with no free carriers, the shifts would be roughly 0.2 eV higher for each positive charge and lower for each negative one, which can be 100% of them, and that isn't added. The few drawn atoms leave the zero of the shifts with a hole unsure by about 0.04 eV, or 8% of a shift of 0.5 eV. In five defects' cells, a cutoff of 600 eV or four k-points moved r²SCAN's shifts by at most 0.01 eV, or 2% of their mean size. Between gases, such shifts were within about 5% of those of PySCF with all electrons, though each metal had only two or three gases. No larger cell was tried, and no second code has repeated a film.", "lab_check": "Against hydroxyls' measured O 1s shifts in eight crystalline hydroxides and oxyhydroxides, r²SCAN's were 14% (0.16 eV) off on average, mostly too small, which passes our bar of 25%. LAK's and HSE06's were 12% off. In amorphous InGaZnO₄, ZnGa₂O₄ and ZnAl₂O₄, seven separations of O 1s from a metal's line, less the same in that metal's own oxide, were 92% (0.23 eV) off in r²SCAN, which misses that bar, though the sources themselves scatter by 0.1 to 0.3 eV. The shifts of metal–metal bonds in GaSe and InSe had the right sign and were 33% too small, but are too few for a test. No shift at a vacancy or a hydride was checked.", "series": "XPS shifts: added H atoms in amorphous In–Zn oxide (In:Zn = 1:1)", "cell": {"name": "cell 3, site 90", "atoms_with_no_defect": "In36 Zn36 O90", "side_Å": 12.68, "film's_density_g/cm³": 6.32}, "charge": "−1", "hydrogen_is": "H on metal", "atoms_within_4_Å_of_the_defect_or_described_below,_by_their_numbers_in_this_cell,_xyz_in_Å": "H 162: 0.00 0.00 0.00; Zn 64: 0.36 1.68 -0.48; In 31: -0.77 -1.72 -0.43; Zn 58: -1.17 0.59 1.52; O 131: 0.59 1.64 1.52; O 117: -2.45 -0.64 0.42; O 129: 0.21 -2.31 1.38; O 143: -1.51 1.82 -1.33; O 90: 1.47 1.09 -2.04; O 88: 1.12 -2.21 -1.30; O 130: -1.46 -0.91 -2.26; Zn 66: 0.04 0.05 -3.00; In 0: 2.18 -2.08 0.74; Zn 46: 2.52 1.15 1.63; Zn 41: -2.94 0.31 -1.31; O 144: 3.26 -0.32 0.36; O 112: -0.98 -0.28 3.26; O 137: -2.52 1.99 1.69; O 86: 1.45 3.39 -0.59; In 34: 3.44 0.32 -1.76; Zn 44: -1.38 -2.18 3.03", "about_this_form": ["In r²SCAN this form's highest filled level lies over the conduction edge or within 0.3 eV of it, so in a larger cell the band may take its electrons.", "This form came from a search for H on metal, which usually isn't the lowest at this charge: in r²SCAN a hydroxyl beside a metal–metal bond is often lower."], "atoms": [{"line": "O 1s of atom 131", "is": "the most changed O within 4 Å", "neighbours_(and_how_many_O_each_metal_has)": "Zn at 1.90 Å (4 O), Zn at 1.99 Å (4 O), Zn at 2.01 Å (4 O), Zn at 2.05 Å (4 O)", "from_the_defect_Å": 2.31, "in_the_perfect_film": "Zn at 1.93 Å (4 O), Zn at 1.96 Å (4 O), Zn at 2.01 Å (4 O), Zn at 2.04 Å (4 O)", "moved_from_there_Å": 0.23, "initial-state_shift_in_r²SCAN_eV": -0.2, "of_which_the_change_from_the_perfect_film_eV": -0.53, "shift_with_the_hole_eV": {"r²SCAN": -0.26, "LAK": -0.32, "HSE06": -0.32}}, {"line": "Zn 2p of atom 64", "is": "the nearest metal to an H on metal", "neighbours": "O at 2.01, 2.01, 2.03 and 2.05 Å; H at 1.78 Å; nearest metal Zn at 2.72 Å", "from_the_defect_Å": 1.78, "in_the_perfect_film": "O at 1.93, 1.98, 1.98 and 1.98 Å; nearest metal Zn at 2.64 Å", "moved_from_there_Å": 0.17, "initial-state_shift_in_r²SCAN_eV": -0.06, "of_which_the_change_from_the_perfect_film_eV": -0.03, "shift_with_the_hole_eV": {"r²SCAN": -0.42, "LAK": -0.49, "HSE06": -0.45}}], "other_atoms_within_4_Å": {"columns": "the atom (and its neighbours), its distance from the defect in Å, its initial-state shift in r²SCAN, and the change in that from the perfect film, in eV", "rows": ["In 31 (5 O and 1 H, was 5 O) 1.93 -0.55 -0.31", "Zn 58 (4 O and 1 H, was 4 O) 2.01 -0.20 0.02", "O 117 (InZn3) 2.56 -0.17 -0.34", "O 129 (In2Zn2, was In2Zn) 2.70 -0.58 -0.05", "O 143 (InZn3) 2.71 -0.18 -0.22", "O 90 (InZn3) 2.74 -0.19 -0.10", "O 88 (In4) 2.80 -0.33 -0.17", "O 130 (In2Zn2) 2.84 -0.18 -0.20", "Zn 66 (4 O) 3.00 -0.24 0.01", "In 0 (5 O) 3.10 0.39 0.08", "Zn 46 (4 O) 3.21 -0.01 -0.07", "Zn 41 (5 O) 3.23 -0.26 -0.12", "O 144 (In3Zn) 3.29 0.59 0.06", "O 112 (InZn3) 3.41 0.00 0.07", "O 137 (In3Zn) 3.63 -0.49 -0.04", "O 86 (InZn3) 3.73 -0.46 -0.06", "In 34 (6 O) 3.88 0.10 0.04", "Zn 44 (5 O) 3.98 -0.32 -0.04"]}, "initial-state_shifts_in_r²SCAN_of_the_cell's_90_O": {"mean_change_from_the_perfect_film_of_the_11_within_4_Å_eV": -0.14, "greatest_eV": {"here": 0.81, "at_the_same_sites_in_the_perfect_film": 0.83}, "number_over_+0.8_eV": {"here": 1, "at_the_same_sites_in_the_perfect_film": 1}}, "rough_addition_to_the_shifts_beside_the_defect_if_it_were_alone,_with_no_background_or_free_carriers,_as_a_point_charge_in_the_film's_calculated_static_permittivity_eV": -0.18, "mean_seconds_for_one_hole_on_16_vCPUs,_with_the_last_two_starting_from_r²SCAN's_orbitals": {"the start in PBEsol": 244, "r²SCAN": 492, "LAK": 591, "HSE06": 2422}, "run_times": ["r²SCAN ground state, with core levels and field gradients, in VASP, 2 runs (162 to 163 atoms): 568 to 647 s each on 16 vCPUs (AMD EPYC, Intel Xeon).", "single points with a core hole in r²SCAN, then LAK, then HSE06, in VASP, 2 runs (163 atoms): 3,091 to 4,411 s each on 16 vCPUs (AMD EPYC, Intel Xeon).", "LAK ground state, with core levels and field gradients, in VASP (163 atoms): 990 s on 16 vCPUs (AMD EPYC).", "HSE06 ground state, with core levels and field gradients, in VASP (163 atoms): 2,062 s on 16 vCPUs (AMD EPYC)."]}